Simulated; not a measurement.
{"formula": "SrYRh4", "space_group": "F-43m", "property": "relaxed structure and formation energy", "method": {"name": "r²SCAN", "program": "dft", "known_error": "On alloys and other crystals with few anions or none in our tests, it missed measured formation enthalpies by 0.05 eV per atom and volumes by 1.5% on average. Its competing phases and elements may have used one too. Put on one zero, their energies agreed within 0.13 meV per atom in nine of ten, but about one magnetic run in fifty ended in another state."}, "notes": ["A learned potential took the relaxation's first steps, and DFT finished it. No distortion of lower symmetry was looked for, except any that an order of spins or orbitals brings, so the crystal may be unstable against one.", "The hull is built from a list of measured and predicted phases of these elements, in the same method. Most of those were relaxed by a learned potential and then loosely by DFT, which in a few left the potential's cell as it was.", "In our tests the cohesive energies of 22 transition metals missed by 0.4 eV per atom on average, and a compound carries its elements' errors in proportion.", "The states at the Fermi level are averaged over about 0.1 eV.", "The formation energy is relative to fcc Sr (ferromagnetic in r²SCAN, unlike the real metal; the moments lower that metal by about 8 meV per Sr atom), hcp Y (ferromagnetic in r²SCAN, unlike the real metal; the moments lower that metal by about 40 meV per Y atom) and fcc Rh.", "Our list of phases has no other structure of this formula, so none was compared."], "values": {"formation_energy_eV_per_atom": -0.514, "energy_above_hull_meV_per_atom": 12, "cohesive_energy_eV_per_atom": 5.13, "band_gap_eV": 0.0, "states_at_fermi_level_per_eV_per_atom": 0.69, "unenhanced_sommerfeld_coefficient_mJ_per_K2_per_mol_of_atoms": 1.62, "density_g_per_cm3": 8.95, "volume_Å3_per_atom": 18.19, "magnetic_order": "none", "dimensions_of_bonding": 3, "is_polar": false, "nearest_neighbours_Å": {"Rh–Rh": 2.68, "Y–Rh": 3.14, "Sr–Rh": 3.15}, "neighbours": {"Sr": "12 Rh at 3.15 Å and 4 Y at 3.28 Å", "Y": "12 Rh at 3.14 Å and 4 Sr at 3.28 Å", "Rh": "6 Rh (3 at 2.68 and 3 at 2.69 Å), 3 Y at 3.14 Å and 3 Sr at 3.15 Å [icosahedron]"}, "lowest_mixture_of_other_formulas": [{"formula": "SrRh2", "space_group": "Fd-3m", "share_of_atoms": 0.5, "formation_energy_eV_per_atom": -0.278, "structure_is_from": "the Materials Project"}, {"formula": "YRh2", "space_group": "Fd-3m", "share_of_atoms": 0.5, "formation_energy_eV_per_atom": -0.774, "structure_is_from": "the Materials Project"}], "energy_above_that_mixture_meV_per_atom": 12}, "structure": {"cell": {"a": 7.586}, "sites": [["Sr", "4a", 0, 0, 0], ["Y", "4c", 0.25, 0.25, 0.25], ["Rh", "16e", 0.6247, 0.6247, 0.6247]], "relaxed_in": "r²SCAN", "before_relaxation": {"source": "a calculated one from the Alexandria database", "space_group": "F-43m", "cell": {"a": 7.651}, "sites": [["Sr", "4a", 0, 0, 0], ["Y", "4c", 0.25, 0.25, 0.25], ["Rh", "16e", 0.6247, 0.6247, 0.6247]]}}, "notes_on_the_results": {"notes": ["The relaxed crystal is itself among the listed phases, one from Alexandria.", "No lower state came from starting with parallel or opposed spins."]}, "run_times": {"relaxation_and_ground_state": ["The learned potential PET-MAD, first guess at the structure, which DFT may not use (6 atoms): 10 s on 4 vCPUs (AMD EPYC).", "r²SCAN single point, 16 runs: from 6 s (6 atoms, 7×7×7 k-mesh, light settings) to 39 s (12 atoms, 216 k-points, spin-polarised, light settings) on 4 vCPUs (AMD EPYC), summing to 4.5 min.", "r²SCAN single point, 2 runs (12 atoms, 216 k-points, spin-polarised, light settings): 11 to 21 s each on 16 vCPUs (AMD EPYC).", "r²SCAN relaxation (6 atoms, 7×7×7 k-mesh, 4 steps): 11 s on 4 vCPUs (AMD EPYC).", "r²SCAN single point with band energies (6 atoms, 432 k-points, bands at 72 k-points): 14 s on 4 vCPUs (AMD EPYC).", "Together these used 29 vCPU-minutes."]}}